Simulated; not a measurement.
{"formula": "Tl2SnCl2F2", "space_group": "I4/mmm", "property": "Mössbauer parameters", "of": {"nucleus": "119Sn"}, "method": {"name": "r²SCAN+rVV10", "program": "dft", "known_error": "In our tests its isomer shifts missed 27 measured ones by 0.12 mm/s on average, and its splittings were typically a quarter off, and too large for tin(II)."}, "notes": ["The parameters are for atoms at rest. Velocities are for the γ ray of 23.87 keV. The splitting has the sign of eQVzz, for the excited level's tabulated quadrupole moment Q of −132 mb (Stone, IAEA, INDC(NDS)-0833, 2021).", "The isomer shift is against CaSnO₃ or SnO₂, from the density at the nucleus by a straight line that is fitted to the measured shifts of 27 sites. How well it ranks similar crystals hasn't been tested.", "Spin–orbit coupling is left out, which can move the gradients at and beside Tl and Sn. In our tests it moved some heavy elements' by next to nothing, and Bi's in Bi₂Se₃ by over half.", "The remaining notes are on the crystal's structure and ground state.", "Without spin–orbit coupling, the gap in r²SCAN+rVV10 of a halide of Tl or Pb is typically about 10% too narrow.", "With spin–orbit coupling a gap in r²SCAN+rVV10 is usually too narrow, so it needn't be nearer the real one than the gap without."], "structure": {"cell": {"a": 4.603, "c": 16.309}, "sites": [["Tl", "4e", 0, 0, 0.3632], ["Sn", "2a", 0, 0, 0], ["Cl", "4e", 0, 0, 0.1775], ["F", "4c", 0, 0.5, 0]], "relaxed_in": "r²SCAN+rVV10", "starting_structure": "a calculated one from the Alexandria database"}, "values": {"sites": {"Sn": {"isomer_shift_mm_per_s": 4.3, "quadrupole_splitting_mm_per_s": -0.3, "Vzz_1e21_V_per_m2": 3.66, "asymmetry": 0, "Vzz_axis": "along c"}}}, "ground_state": {"method": "r²SCAN+rVV10", "program": "dft", "energy_above_hull_meV_per_atom": 92, "magnetic_order": "none"}, "notes_on_the_results": {"notes": ["By Löwdin's projections, Sn's valence shell holds 1.82 s and 1.11 p electrons, of which the p orbital along the axis of Vzz holds 0.41 electrons, and the two across it 0.35 each on average. These counts move charge from anions to cations, so they compare only between sites with like neighbours, and to about 0.03 electron. In our tests an imbalance of under 0.2 electron followed the gradient poorly. In a few test crystals an s electron was worth about +3.6 mm/s of shift, and a p electron −0.4."]}, "run_times": {"this_property": ["r²SCAN+rVV10 single point with electric field gradients (7 atoms, 243 k-points): 12 s on 4 vCPUs (Intel Xeon).", "r²SCAN+rVV10 single point (7 atoms, 243 k-points): 16 s on 4 vCPUs (Intel Xeon).", "Together these used 1.9 vCPU-minutes."]}}